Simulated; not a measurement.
{"formula": "LaV3O9", "space_group": "P2_1/m", "property": "vacancy", "of": {"defect": "O vacancy", "site": ["O", "4f", 0.2817, 0.1096, 0.7815], "charge": 0}, "method": {"name": "r²SCAN supercell, relaxed in a fixed cell", "program": "dft", "known_error": "In 25 pure metals the vacancy's energy was 0.3 eV from the measured one on average and up to 1.1 eV off, and O's in twelve oxides 0.8 eV and up to 1.9; no alloy or metallic compound was checked, and of magnetic compounds only two oxides, whose O vacancies were 0.3 and 0.9 eV too high."}, "notes": ["Those differ slightly, which adds to the error of any difference between the runs, and can by itself fail a check.", "It is in a supercell of 104 atoms that repeats every 11.3 Å.", "In the compound the chemical potential of O is at most its element's, and wherever it is lower, the vacancy costs less by as much.", "Only the neutral defect was calculated, though in a crystal with a gap a charged one may cost less.", "An element's sites are numbered in the order in which the structure lists them.", "The remaining notes are on the crystal's structure and ground state.", "In our tests on thirteen oxides of pentavalent V, the gap in r²SCAN was from 13% narrower than the measured one to 30% wider, and more often wider."], "structure": {"cell": {"a": 4.974, "b": 9.489, "c": 7.44, "beta": 100.25}, "sites": [["La", "2e", 0.0784, 0.25, 0.0009], ["V", "2e", 0.7358, 0.25, 0.3487], ["V", "4f", 0.4441, 0.5725, 0.3011], ["O", "2e", 0.0654, 0.25, 0.3532], ["O", "2e", 0.6141, 0.25, 0.125], ["O", "2e", 0.7165, 0.25, 0.723], ["O", "4f", 0.2227, 0.0089, 0.1442], ["O", "4f", 0.2817, 0.1096, 0.7815], ["O", "4f", 0.3883, 0.5926, 0.5598]], "relaxed_in": "r²SCAN", "starting_structure": "a calculated one from the Materials Project"}, "values": {"formation_energy_with_its_atom_put_in_its_element_eV": 3.22, "the_same_with_no_atom_moved_eV": 4.23, "element_as": "O₂ molecules", "change_of_net_moment_muB": 0.0}, "ground_state": {"method": "r²SCAN", "program": "dft", "energy_above_hull_meV_per_atom": 14, "magnetic_order": "none"}, "notes_on_the_results": {"notes": ["Of the sites that DFT relaxed, the cheapest is O5.", "Relaxing moves the nearest atom, V, by 1.43 Å outwards. The distances that shorten by 0.4 Å or more, to under 3.6 Å, are 1 O–V from 3.57 to 1.89 Å, 1 O–V from 3.65 to 2.12 Å, 1 V–V from 4.73 to 3.32 Å, 1 V–V from 4.97 to 3.57 Å, 1 O–V from 4.71 to 3.44 Å, 1 O–V from 4.29 to 3.59 Å and 5 more, which may include new bonds.", "Some of its spins oppose each other, with up to 0.6 μB on one atom. The largest moments of single atoms, up to 0.6 μB, are on 1 V at 1.6 Å and 1 V at 6.5 Å from the empty site. No start put an electron on a chosen atom, so other placements may be lower. The crystal's gap in r²SCAN is 2.93 eV, and the vacancy leaves 1.0 electrons in it, about 1.7 eV above the valence band, and 1.0 electrons in it, about 2.1 eV above the valence band.", "A learned potential (PET-OMat) gave DFT its first guesses, and found no other low minimum by pushing the atoms around this vacancy. From the undistorted crystal, DFT reached the same energy. Also relaxed: O2 from the undistorted crystal, 0.39 eV higher (its largest move is V's 1.60 Å, its shortest new contact is O–V at 2.00 Å and its highest filled level lies about 2.3 eV above the valence band); O2 from its first guess, 0.42 eV higher (its largest move is V's 1.55 Å, its shortest new contact is O–V at 2.00 Å and its highest filled level lies about 2.3 eV above the valence band); O4, 0.76 eV higher (its largest move is La's 0.36 Å and its highest filled level lies about 2.4 eV above the valence band); O1 from the undistorted crystal, 1.15 eV higher. Further sites were relaxed only with that potential, which puts O6 and O3 higher, though it can misrank them."]}, "run_times": {"this_property": ["The learned potential PET-OMat, relaxations of a supercell with a vacancy (103 atoms, 6 defect positions): 5.1 min on 16 vCPUs (Intel Xeon).", "r²SCAN relaxation in a fixed cell, 17 runs (4 k-points): from 45 s (104 atoms, 7 steps) to 2.2 min (103 atoms, spin-polarised, 12 steps) on 16 vCPUs (AMD EPYC), summing to 24 min.", "r²SCAN single point, 21 runs (103 atoms, spin-polarised): from 32 s (4 k-points) to 2.1 min (12 k-points) on 16 vCPUs (AMD EPYC), summing to 17 min.", "r²SCAN single point, 2 runs (26 atoms): 12 s (16 k-points) and 18 s (48 k-points) on 4 vCPUs (AMD EPYC).", "r²SCAN single point (103 atoms, 4 k-points, spin-polarised): 3.2 min on 16 vCPUs (AMD EPYC).", "Together these used 13 vCPU-hours.", "Its runs, timed or not, include those on the perfect crystal, but not any shared ones behind its element's energy."]}}